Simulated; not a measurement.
{"property": "hyperfine couplings of a paramagnetic defect, as ESR and ENDOR would see them", "host": "monoclinic HfO₂", "formula": "HfO2", "defect": "Ca on a site of Hf", "symbol": "Ca_Hf", "charge": -1, "spin_S": "1/2", "method": "Every coupling is calculated by DFT, and not measured, in the plane-wave PAW program VASP 6.6.1 (a patched build), with the tensors as in Szász, Hornos, Marsman and Gali (Phys. Rev. B 88, 075202). Each is under its method's name: the screened hybrid HSE06; DD-PBE0, an unscreened hybrid with a share of 1/ε∞ = 0.22 of exact exchange (with ε∞ from r²SCAN in our DFT code); the meta-GGA r²SCAN; or the GGA PBEsol. With less exact exchange a trapped carrier tends to spread further. The cell has 144 sites, on r²SCAN's lattice from our DFT code, with the Γ point alone, a cutoff of 400 eV and the PAW files Ca_sv_GW, Hf_sv and O. The starting structure and the spin came from an earlier search over sites, shapes and spins, in r²SCAN and HSE06 in our DFT code. HSE06 relaxed it at that spin, aiming at forces under 0.05 eV/Å. Each method was then made self-consistent at that one structure and spin, from HSE06's orbitals. The contact term includes VASP's perturbative term for the core's polarisation at O, which VASP finds with a GGA's potential in every method. It leaves out the frozen core's polarisation at Ca and Hf. No quadrupole coupling is given for Hf, as the field gradient there depends too much on the PAW file or on spin–orbit coupling. The calculation is scalar-relativistic, with no spin–orbit coupling, and so has no g shift and no orbital term. It has no vibrations either. Nuclear spins, moments and abundances are from EasySpin's table, after Stone (IAEA INDC(NDS)-0658 and 0650).", "lab_check": "For nuclei other than transition-metal guests' own, the method passed its check against 73 measured couplings of 45 centres: HSE06's median error in a coupling's size was 7%, with 65 within 30%. DD-PBE0's was 7%, r²SCAN's 10% and PBEsol's 19%. HSE06's median error in 16 measured quadrupole couplings' sizes was 8%, and 58 of 71 centres had the point group of their source's model. Signs weren't checked, and many of the measured values were read from abstracts or from others' tables. Another 8 measured centres have no finished calculation.", "known_error": "In tests in HSE06 on a few centres, the largest coupling of the atom with the most spin changed by up to 7% in a cell twice as large (5 centres, in SiC, AlN, Si₃N₄ and HfO₂), by up to 3% with a higher cutoff and finer grids (9 centres), and by under 1% when relaxed further (10). In the first two of those tests, weaker couplings changed by up to 11% and 6%. All of those were at the Γ point. For five more centres in smaller cells of InGaZnO₄, In₂O₃ and ZnO, three of them at a mean-value point, the higher cutoff and finer grids changed none by over 4%. In narrower gaps the spin reaches further, and the errors are larger: for Se⁺ in Si, in PBEsol, 512 sites on a mesh changed the nearest Si's coupling by about 20%, and a weaker one by over a factor of two. Each PAW file was tested on a few small radicals or free ions, against all-electron X2C in PySCF in the same functional, with the coupling's operator by our own code. Each isotope below has VASP's error in a for the worst test with s-like spin, and for the worst with pure p or d spin, whose a comes from polarisation alone, where there was such a test. Those errors are percentages of the all-electron HSE06 value, and a positive one lies on the side away from zero. With p or d spin, much of r²SCAN's and PBEsol's difference from HSE06 in a is this error in the core's treatment, so b and the atoms' spins compare the functionals more fairly. The field gradients weren't tested in that way. Quadrupole couplings of B, Zn, Ga, Ge and In may be somewhat off. Searching 61 defects again, with three times the random moves, found a lower state at 7 of their 183 stable charges (4%).", "definitions": "Couplings are for H = S·A·I, with the state's whole spin S, and include the sign of the isotope's magnetic moment. The isotropic part a is the contact term. The axial part b is half of the dipolar principal value of largest size, so an axial tensor has a + 2b along its axis and a − b across it. At g = 2, 28.0 MHz splits a line by 1 mT. Vzz is the electric field gradient's principal value of largest size, and η is |Vxx − Vyy|/|Vzz|. In the methods other than HSE06, b and Vzz are from the principal values whose axes lie nearest to HSE06's. An atom's spin is the net spin, in electrons, of all the space that is nearer to it than to any other atom, so a vacancy's is shared among its neighbours. The parts by angular momentum are those within its PAW sphere, which misses much of a diffuse orbital and can take in some of a neighbour's. Places are in Å from the defect's middle. They and the axes are in the Cartesian frame of the primitive cell below. A small v is a vacancy.", "notes": ["In the search this charge was never the lowest, at any Fermi level in the gap, so it would be seen only out of equilibrium, as after light or irradiation."], "structure_in_HSE06": {"in_words": "One Ca lies on a 7-fold site of Hf, with 7 O at 2.20 to 2.41 Å.", "atoms_as_element_x_y_z_spin": ["Ca 0.00 0.00 0.00 0.00", "O 1.96 0.95 0.27 0.02", "O -0.69 1.48 -1.55 0.00", "O 1.30 -1.72 -0.74 0.84", "O -1.15 1.56 1.23 0.00", "O 0.84 -0.80 2.00 0.01", "O -1.63 -1.29 1.05 0.00", "O -1.11 -1.22 -1.75 0.00"]}, "spin_on_all_atoms_by_element": {"HSE06": {"Ca": 0.0, "Hf": -0.03, "O": 1.03}, "DD-PBE0": {"Ca": 0.0, "Hf": -0.03, "O": 1.03}, "r²SCAN": {"Ca": 0.0, "Hf": -0.04, "O": 1.04}, "PBEsol": {"Ca": 0.0, "Hf": -0.04, "O": 1.04}}, "isotopes": {"⁴³Ca": {"I": "7/2", "γ/2π_MHz/T": -2.869, "Q_barn": -0.0408, "natural_abundance_percent": 0.135, "tests_on_radicals": {"with s-like spin": {"all_electron_a_in_HSE06_MHz": -299, "VASP's_error_percent": {"HSE06": 2, "r²SCAN": 3, "PBEsol": 3}}, "VASP's_error_in_b_in_HSE06_percent": -3}}, "¹⁷O": {"I": "5/2", "γ/2π_MHz/T": -5.774, "Q_barn": -0.0256, "natural_abundance_percent": 0.038, "tests_on_radicals": {"with s-like spin": {"all_electron_a_in_HSE06_MHz": -275, "VASP's_error_percent": {"HSE06": 3, "r²SCAN": 15, "PBEsol": 6}}, "with pure p spin": {"all_electron_a_in_HSE06_MHz": -58.8, "VASP's_error_percent": {"HSE06": 5, "r²SCAN": 69, "PBEsol": 19}}, "VASP's_error_in_b_in_HSE06_percent": 2}}, "¹⁷⁷Hf": {"I": "7/2", "γ/2π_MHz/T": 1.728, "Q_barn": 3.37, "natural_abundance_percent": 18.6, "tests_on_radicals": {"with pure d spin": "none", "with s-like spin": {"all_electron_a_in_HSE06_MHz": 511, "VASP's_error_percent": {"HSE06": 10, "r²SCAN": 10, "PBEsol": 12}}, "VASP's_error_in_b_in_HSE06_percent": -7}}}, "about_the_shells": "No symmetry was imposed on the runs. The approximate point group has those of the crystal's operations that keep the nearby atoms within 0.07 Å (0.2 Å in a flexible network, if its bonds match), and the main spins and their couplings within 15%, in HSE06 or on a mesh if one was run. Spins and tensors are averaged over it, since the supercell and its k-point often have less symmetry than the defect. Where they split like nuclei by more than that, the group found is too low. A shell is the nuclei of one element that lie about as far from the defect's middle and whose principal values match within about 5% of the largest, by symmetry or by chance. Its values are their mean, and its place, neighbours and axis are those of one of them. Only the defect's own atoms, those with the most spin and the most strongly coupled are given, and none that lies nearly as close to the defect's image in the next cell. The values are for one frozen structure, whose spin can be gathered on fewer atoms than ESR finds. A real centre that hops or tunnels between like distortions shows their average, and one on another of the host's sites may differ.", "approximate_point_group": "C1", "shells": [{"nucleus": "⁴³Ca", "count": 1, "role": "the defect's own", "place_Å": "0.00 0.00 0.00", "from_the_nearest_atom_with_the_most_spin_Å": 2.28, "neighbours": "7 O at 2.20 to 2.41 Å", "spin_on_each_atom": {"HSE06": -0.002, "DD-PBE0": -0.002, "r²SCAN": -0.003, "PBEsol": -0.002}, "spin_in_its_sphere_in_HSE06": {"s": -0.001, "d": -0.002}, "isotropic_a_MHz": {"HSE06": 2.06, "DD-PBE0": 2.01, "r²SCAN": 2.36, "PBEsol": 1.74}, "axial_b_MHz": {"HSE06": -0.28, "DD-PBE0": -0.28, "r²SCAN": -0.25, "PBEsol": -0.21}, "principal_values_in_HSE06_MHz": [2.37, 2.3, 1.51], "axis_of_b_in_HSE06": "0.60 -0.55 -0.58", "quadrupole_coupling_eQVzz/h_MHz": {"HSE06": -1.74, "DD-PBE0": -1.72, "r²SCAN": -1.6, "PBEsol": -1.37}, "η_in_HSE06": 0.49}, {"nucleus": "¹⁷O", "count": 1, "role": "the one with the most spin in HSE06", "place_Å": "1.30 -1.72 -0.74", "neighbours": "2 Hf at 2.09 to 2.20 Å and 1 Ca at 2.28 Å", "spin_on_each_atom": {"HSE06": 0.843, "DD-PBE0": 0.826, "r²SCAN": 0.73, "PBEsol": 0.54}, "spin_in_its_sphere_in_HSE06": {"s": 0.011, "p": 0.667}, "isotropic_a_MHz": {"HSE06": -42.1, "DD-PBE0": -39.9, "r²SCAN": -83.2, "PBEsol": -18.4}, "core's_part_of_a_in_HSE06_MHz": 105, "axial_b_MHz": {"HSE06": -124, "DD-PBE0": -122, "r²SCAN": -109, "PBEsol": -78.4}, "principal_values_in_HSE06_MHz": [-290, 82.4, 81.4], "axis_of_b_in_HSE06": "0.45 0.76 -0.47", "quadrupole_coupling_eQVzz/h_MHz": {"HSE06": -15.1, "DD-PBE0": -14.8, "r²SCAN": -13.0, "PBEsol": -8.93}, "η_in_HSE06": 0.14}, {"nucleus": "¹⁷O", "count": 1, "place_Å": "1.77 -4.13 0.26", "from_the_nearest_atom_with_the_most_spin_Å": 2.65, "neighbours": "3 Hf at 2.04 to 2.16 Å", "spin_on_each_atom": {"HSE06": 0.073, "DD-PBE0": 0.079, "r²SCAN": 0.098, "PBEsol": 0.109}, "spin_in_its_sphere_in_HSE06": {"s": 0.002, "p": 0.066}, "isotropic_a_MHz": {"HSE06": -13.3, "DD-PBE0": -12.6, "r²SCAN": -17.7, "PBEsol": -8.02}, "core's_part_of_a_in_HSE06_MHz": 10.8, "axial_b_MHz": {"HSE06": -12.8, "DD-PBE0": -13.7, "r²SCAN": -16.4, "PBEsol": -17.1}, "principal_values_in_HSE06_MHz": [-38.9, -0.68, -0.19], "axis_of_b_in_HSE06": "-0.42 0.90 -0.06", "quadrupole_coupling_eQVzz/h_MHz": {"HSE06": -1.38, "DD-PBE0": -1.44, "r²SCAN": -1.64, "PBEsol": -1.65}, "η_in_HSE06": 0.51}, {"nucleus": "¹⁷O", "count": 1, "place_Å": "1.65 -0.76 -3.28", "from_the_nearest_atom_with_the_most_spin_Å": 2.74, "neighbours": "3 Hf at 2.04 to 2.19 Å", "spin_on_each_atom": {"HSE06": 0.043, "DD-PBE0": 0.046, "r²SCAN": 0.058, "PBEsol": 0.067}, "spin_in_its_sphere_in_HSE06": {"s": 0.001, "p": 0.04}, "isotropic_a_MHz": {"HSE06": -9.3, "DD-PBE0": -8.94, "r²SCAN": -11.9, "PBEsol": -6.08}, "core's_part_of_a_in_HSE06_MHz": 6.42, "axial_b_MHz": {"HSE06": -7.75, "DD-PBE0": -8.16, "r²SCAN": -9.94, "PBEsol": -10.5}, "principal_values_in_HSE06_MHz": [-24.8, -1.75, -1.34], "axis_of_b_in_HSE06": "-0.18 0.03 0.98", "quadrupole_coupling_eQVzz/h_MHz": {"HSE06": -1.42, "DD-PBE0": -1.44, "r²SCAN": -1.52, "PBEsol": -1.41}, "η_in_HSE06": 0.98}, {"nucleus": "¹⁷⁷Hf", "count": 1, "place_Å": "3.09 -2.76 -0.47", "from_the_nearest_atom_with_the_most_spin_Å": 2.09, "neighbours": "7 O at 2.04 to 2.20 Å", "spin_on_each_atom": {"HSE06": -0.016, "DD-PBE0": -0.016, "r²SCAN": -0.017, "PBEsol": -0.013}, "spin_in_its_sphere_in_HSE06": {"s": -0.001, "p": -0.001, "d": -0.017}, "isotropic_a_MHz": {"HSE06": -21.6, "DD-PBE0": -21.2, "r²SCAN": -21.0, "PBEsol": -15.6}, "axial_b_MHz": {"HSE06": -0.81, "DD-PBE0": -0.78, "r²SCAN": -0.7, "PBEsol": -0.43}, "principal_values_in_HSE06_MHz": [-23.2, -21.4, -20.2], "axis_of_b_in_HSE06": "0.81 -0.58 -0.07"}, {"nucleus": "¹⁷⁷Hf", "count": 1, "place_Å": "0.46 -2.30 -2.68", "from_the_nearest_atom_with_the_most_spin_Å": 2.2, "neighbours": "7 O at 2.04 to 2.22 Å", "spin_on_each_atom": {"HSE06": -0.011, "DD-PBE0": -0.011, "r²SCAN": -0.012, "PBEsol": -0.009}, "spin_in_its_sphere_in_HSE06": {"p": -0.001, "d": -0.012}, "isotropic_a_MHz": {"HSE06": -15.9, "DD-PBE0": -15.6, "r²SCAN": -15.6, "PBEsol": -12.0}, "axial_b_MHz": {"HSE06": -0.69, "DD-PBE0": -0.67, "r²SCAN": -0.63, "PBEsol": -0.39}, "principal_values_in_HSE06_MHz": [-17.3, -15.7, -14.8], "axis_of_b_in_HSE06": "0.36 0.46 0.81"}, {"nucleus": "¹⁷O", "count": 1, "place_Å": "1.96 0.95 0.27", "from_the_nearest_atom_with_the_most_spin_Å": 2.93, "neighbours": "2 Hf at 1.96 to 2.04 Å and 1 Ca at 2.20 Å", "spin_on_each_atom": {"HSE06": 0.016, "DD-PBE0": 0.018, "r²SCAN": 0.029, "PBEsol": 0.041}, "spin_in_its_sphere_in_HSE06": {"s": 0.001, "p": 0.014}, "isotropic_a_MHz": {"HSE06": -3.66, "DD-PBE0": -3.69, "r²SCAN": -6.09, "PBEsol": -4.03}, "core's_part_of_a_in_HSE06_MHz": 2.29, "axial_b_MHz": {"HSE06": -2.99, "DD-PBE0": -3.26, "r²SCAN": -5.04, "PBEsol": -6.46}, "principal_values_in_HSE06_MHz": [-9.64, -0.7, -0.63], "axis_of_b_in_HSE06": "0.06 0.84 0.54", "quadrupole_coupling_eQVzz/h_MHz": {"HSE06": 1.63, "DD-PBE0": 1.63, "r²SCAN": 1.74, "PBEsol": 1.68}, "η_in_HSE06": 0.34}, {"nucleus": "¹⁷⁷Hf", "count": 1, "place_Å": "0.05 -5.28 -0.02", "from_the_nearest_atom_with_the_most_spin_Å": 3.84, "neighbours": "7 O at 2.05 to 2.24 Å", "spin_on_each_atom": {"HSE06": -0.001, "DD-PBE0": -0.001, "r²SCAN": -0.001, "PBEsol": -0.001}, "spin_in_its_sphere_in_HSE06": {"d": -0.001}, "isotropic_a_MHz": {"HSE06": -2.59, "DD-PBE0": -2.72, "r²SCAN": -3.67, "PBEsol": -3.64}, "axial_b_MHz": {"HSE06": -0.04, "DD-PBE0": -0.04, "r²SCAN": -0.05, "PBEsol": -0.06}, "principal_values_in_HSE06_MHz": [-2.67, -2.59, -2.52]}], "agreement_between_methods": {"about": "Each is against HSE06. The overlap is 1 − Σ|s − s′|/Σ(|s| + |s′|) over all atoms, and is 1 where their spins are the same. The counts and the mean are over the shells above that have a principal value of 5 MHz or more in HSE06, and the mean is of the changes' sizes, in the principal value whose axis lies nearest to that of HSE06's largest. DD-PBE0 has nearly HSE06's share of exact exchange in this host, so their agreement is little test.", "DD-PBE0": {"overlap_of_the_atoms'_spins": 0.98, "shells_with_the_same_sign_of_a": "6 of 6", "same_strongest_shell": true, "mean_change_in_the_largest_principal_value_percent": 3}, "r²SCAN": {"overlap_of_the_atoms'_spins": 0.89, "shells_with_the_same_sign_of_a": "6 of 6", "same_strongest_shell": true, "mean_change_in_the_largest_principal_value_percent": 23}, "PBEsol": {"overlap_of_the_atoms'_spins": 0.7, "shells_with_the_same_sign_of_a": "6 of 6", "same_strongest_shell": true, "mean_change_in_the_largest_principal_value_percent": 31}}, "host_crystal": {"space_group": "P2_1/c", "primitive_cell_Å": ["5.1136 0.0000 -0.0068", "0.0000 5.1816 0.0000", "-0.8647 0.0000 5.2237"], "supercell_matrix": [[-1, 2, -1], [1, 2, 1], [2, -1, -1]], "nearest_image_Å": 12.4}, "run_times": ["a rough start in PBEsol or PBEsol+U, an HSE06 relaxation, and the couplings in HSE06 and then in the three other methods, in VASP (144 atoms): 9,656 s on 16 vCPUs (AMD EPYC)."]}